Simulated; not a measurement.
{"formula": "Rb2Cd(SeO3)2", "space_group": "R-3m", "property": "spin–orbit splittings at the band edges", "method": {"name": "r²SCAN with spin–orbit coupling", "program": "dft", "known_error": "In our tests on 11 semiconductors with no atom heavier than tellurium, r²SCAN's split-off energies were typically 5% under the measured ones (in Carrier and Wei, arXiv:cond-mat/0403409), while its gaps are usually too narrow, and its spin splittings have had only one test against measurement (Sakano et al., arXiv:1205.3005)."}, "notes": ["The bands, and so the gap, were made self-consistent with spin–orbit coupling, with no atom moved.", "The crystal has an inversion, which with time reversal keeps every level twofold, so no band's spins are split.", "Coordinates of k are in the reciprocal axes of the conventional cell.", "The remaining notes are on the crystal's structure and ground state.", "The gap in r²SCAN is typically 20 to 30% too narrow, by our tests."], "structure": {"cell": {"a": 5.756, "c": 19.718}, "sites": [["Rb", "6c", 0, 0, 0.1968], ["Cd", "3a", 0, 0, 0], ["Se", "6c", 0, 0, 0.3732], ["O", "18h", 0.1546, 0.8454, 0.5903]], "relaxed_in": "r²SCAN", "starting_structure": "a measured one from the Crystallography Open Database"}, "values": {"r²SCAN_gap_without_the_coupling_eV": 4.46, "r²SCAN_gap_with_the_coupling_eV": 4.46, "valence_top_at": "near k = (0.33, 0.33, 0)", "conduction_bottom_at": "Γ", "valence_spin_splitting_meV": 0, "valence_spin_splitting_coefficient_α_eV_Å": 0, "conduction_spin_splitting_meV": 0, "conduction_spin_splitting_coefficient_α_eV_Å": 0}, "measured": ["Measured: band gap 4.75 eV (powder, UV-vis diffuse reflectance)."], "ground_state": {"method": "r²SCAN", "program": "dft", "energy_above_hull_meV_per_atom": 0, "magnetic_order": "none"}, "notes_on_the_results": {"notes": ["Without the coupling, neither edge is a threefold level that lies clear of the other bands, so no split-off energy is given."]}, "run_times": {"this_property": ["r²SCAN+SOC single point with band energies (11 atoms, 4×4×4 k-mesh, with a search for the band edges over many further k-points): 7 s on 16 vCPUs (AMD EPYC)."]}}